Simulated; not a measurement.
{"formula": "Ni(OH)2", "space_group": "P-3m1", "property": "electronic permittivity and Born charges", "method": {"name": "HSE06 perturbation theory, with the ions held, on the structure from r²SCAN+U+rVV10 (U = 2.4 eV on Ni), in its magnetic order", "program": "dft", "known_error": "In our tests of HSE06 on 15 magnetic insulators, beside four in which it gave no value or didn't finish, the electronic permittivity was typically 6% from the measured one, and no crystal's mean error was much over 10%, except in two compounds of Eu, whose values were 20 and 51% too high, but no tested crystal was molecular or hydrogen-bonded or was made of layers or chains."}, "notes": ["The indices and the reflectance, at normal incidence, hold well below the gap and above the vibrations, and the polarisability is by Clausius and Mossotti's relation. A single permittivity is a mean over directions, and the single index and the reflectance follow from the mean electronic permittivity. The principal indices are listed lowest first, and the birefringence is their spread.", "Tensors have x along a and y in the plane of a and b, and a Born tensor is that of the atom at its site's listed position, with a row for each direction of the field.", "The structure's stability wasn't tested in HSE06.", "The remaining notes are on the crystal's structure and ground state.", "In our tests on oxides of divalent Mn or Ni, the gap in r²SCAN with a U was mostly too narrow, by up to 1.8 eV.", "r²SCAN+U+rVV10 can choose the wrong magnetic order, or give one to a crystal that really has none."], "structure": {"cell": {"a": 3.124, "c": 4.474}, "sites": [["Ni", "1a", 0, 0, 0], ["O", "2d", "1/3", "2/3", 0.2267], ["H", "2d", "1/3", "2/3", 0.4421]], "relaxed_in": "r²SCAN+U+rVV10 (U = 2.4 eV on Ni)", "starting_structure": "a calculated one from the Materials Project"}, "values": {"electronic_permittivity": 3.16, "refractive_index": 1.78, "principal_refractive_indices": [1.749, 1.794, 1.794], "birefringence": 0.044, "reflectance_below_the_gap": 0.079, "electronic_polarisability_Å3_per_formula_unit": 3.78, "electronic_permittivity_tensor": [[3.22, 0, 0], [0, 3.22, 0], [0, 0, 3.06]], "born_charges_e": [{"site": "Ni", "mean": 1.97, "tensor": [[2.15, 0, 0], [0, 2.15, 0], [0, 0, 1.62]]}, {"site": "O", "mean": -1.4, "tensor": [[-1.46, 0, 0], [0, -1.46, 0], [0, 0, -1.29]]}, {"site": "H", "mean": 0.42, "tensor": [[0.38, 0, 0], [0, 0.38, 0], [0, 0, 0.48]]}]}, "measured": ["Measured: refractive index 1.759 (at 589 nm, along c).", "Measured: refractive index 1.759 (at 589 nm, in the basal plane, immersion).", "Measured: refractive index 1.759 (theophrastite, at 589 nm, in the basal plane, approximate)."], "ground_state": {"method": "r²SCAN+U+rVV10", "program": "dft", "energy_above_hull_meV_per_atom": 0, "magnetic_order": "antiferromagnetic"}, "run_times": {"this_property": ["HSE06 single point (10 atoms, 36 k-points, spin-polarised): 8 s on 16 vCPUs (AMD EPYC).", "HSE06 DFPT permittivity and Born charges with their ground state (10 atoms, 36 k-points, 36-point k-mesh for the field's response in a reduced basis, 640-point k-mesh for the sum of the electric susceptibility, 4×4×4 k-mesh for the exact exchange in that response, spin-polarised): 19 min on 32 vCPUs (AMD EPYC).", "Together these used 10 vCPU-hours."]}}